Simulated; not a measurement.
{"formula": "LaSc5Ru4", "space_group": "P4/mmm", "property": "plasma frequency and Fermi velocity", "method": {"name": "r²SCAN", "program": "The DFT code and BoltzTraP2 26.3.1", "known_error": "In our tests on 28 metals, its plasma frequencies missed the measured ones by 13% in the median and were mostly too high, most of all in the magnets Fe and FeSn, at 1.7 and 2.6 times the measured."}, "notes": ["BoltzTraP2 interpolated the bands from 693 irreducible k-points. The sums over the Fermi surface are at 300 K, without spin–orbit coupling. The plasma frequency is Drude's, unscreened. All electrons are taken to have one mean free path λ, which isn't calculated. Correlations that make electrons heavier are left out."], "structure": {"cell": {"a": 3.229, "c": 18.42}, "sites": [["La", "1a", 0, 0, 0], ["Sc", "1d", 0.5, 0.5, 0.5], ["Sc", "2h", 0.5, 0.5, 0.1611], ["Sc", "2h", 0.5, 0.5, 0.3292], ["Ru", "2g", 0, 0, 0.2383], ["Ru", "2g", 0, 0, 0.4133]], "relaxed_in": "r²SCAN", "starting_structure": "a calculated one from the Alexandria database"}, "values": {"plasma_frequency_eV": 4.5, "rms_fermi_velocity_1e5_m_per_s": 4.41, "resistivity_times_mean_free_path_1e-16_ohm_m2": 12.1, "lowest_plasma_frequency_eV": 2.46, "highest_plasma_frequency_eV": 5.23, "resistivity_times_mean_free_path_along_best_axis_1e-16_ohm_m2": 9.26, "resistivity_times_mean_free_path_along_worst_axis_1e-16_ohm_m2": 30.5}, "ground_state": {"method": "r²SCAN", "program": "dft", "energy_above_hull_meV_per_atom": 45, "magnetic_order": "none"}, "notes_on_the_results": {"notes": ["The plasma frequency is 5.23 eV in the ab plane and 2.46 along c, with a root mean square of 4.50. On their own k-mesh, these sums have 0.77 states per eV and atom at the Fermi level.", "The resistivity times λ is 9.26 × 10⁻¹⁶ Ω m² in the ab plane and 30.5 along c, with a harmonic mean of 12.1."]}, "run_times": {"this_property": ["r²SCAN single point with band energies (10 atoms, 288 k-points, bands at 56 k-points): 25 s on 4 vCPUs (AMD EPYC).", "r²SCAN single point with band energies, 6 runs (10 atoms, 288 k-points): from 10 s (bands at 132 k-points) to 27 s (bands at 693 k-points) on 16 vCPUs (AMD EPYC), summing to 1.9 min.", "BoltzTraP2, band interpolation and Boltzmann transport, 4 runs (10 atoms, 9 bands): from 5 s (132 irreducible k-points) to 9 s (693 irreducible k-points) on 4 vCPUs (AMD EPYC), summing to 26 s.", "Together these used 34 vCPU-minutes."]}}